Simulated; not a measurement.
{"title": "On fluorinated wurtzite ZnO(10-10), with 11.9 F per nm², SiH₄ hands one H to one Zn atom, and leaves with one of the surface's halogen atoms", "sort": "barrier of a ligand exchange", "process": "A model of a step in thermal atomic layer etching. Materials and reagents are varied systematically, so this pair needn't be a known or workable etch.", "equation": "F* + SiH₄ → H* + SiH₃F", "notation": "A star marks what is bound to the surface. Each gas is the one written molecule, though some would condense or form dimers, as those of Al and Ga do strongly.", "surface": "fluorinated wurtzite ZnO(10-10), with 11.9 F per nm². The reacting atom is one of the top Zn atoms, chosen for its bonds to F. It starts with 4 F and 1 O as neighbours, of which no F is terminal. Only paths that hand the ligand to that atom were searched.", "series": [{"series": "On fluorides and fluorinated surfaces, SiH₄ hands one H to a metal atom, and leaves with one of the surface's halogen atoms", "what_changes": "the surface", "here": "fluorinated wurtzite ZnO(10-10), with 11.9 F per nm²"}, {"series": "On fluorinated wurtzite ZnO(10-10), with 11.9 F per nm², a reagent hands one H to one Zn atom, and leaves with one of the surface's halogen atoms", "what_changes": "the reagent", "here": "SiH₄"}, {"series": "On fluorinated wurtzite ZnO(10-10), with 11.9 F per nm², SiL₄ hands one L to one Zn atom, and leaves with one of the surface's halogen atoms", "what_changes": "the ligand L", "here": "H"}], "method": {"slab": "The slab was cut from the bulk crystal, with 4 bilayers, of which the lowest 2 are held. Some of the top layer's O were each exchanged for two F, at places that were sought with the learned potential PET-MAD and ranked in r²SCAN+rVV10. That layer is an oxyfluoride, with about a quarter of the F below the surface. Its back has the same ending, which is held too. For this record DFT relaxed all but the 72 held atoms of the slab's 144 (Zn₆₄O₄₈F₃₂), in a periodic cell of 12.23 by 12.23 Å at 116° (1.34 nm²) that is 27.5 Å high.", "dft": "Plane-wave PAW DFT, with a cutoff of 570 eV (around which the plane waves fade out), the Γ point alone, Gaussian smearing of 0.02 eV and a dipole correction. Each gas is one molecule in a box, at the same cutoff. Structures were converged on r²SCAN+rVV10's own forces, to 0.03 eV/Å unless a doubt says otherwise, by our optimiser, in which a learned potential only chooses the next point. Each energy is then a single point with a search for lower electronic states, magnetic ones included. The values in HSE06-D3(BJ), rev-vdW-DF2, RPBE and ωB97M-V are such single points on r²SCAN+rVV10's structures, and not those methods' own minima or saddles. RPBE has no dispersion term, so can put a state that dispersion binds, as it does a large adsorbed molecule, far too high.", "search": "Paths were searched with the potential PET-MAD (PET-MAD-S 1.6, learned from r²SCAN without spin), with D3(BJ) added. From 64 choices of reacting atoms it relaxed 215 poses with the bonds half made, tried to climb from 34 of them to saddles, and drove the bonds from 20 other starts, and found 40 paths, repeats included. The choices were of these sorts: Si goes to a bridging F of the same Zn atom; Si goes to a bridging F that isn't bonded to that Zn atom. 3 of the lowest paths were then tried in DFT. The record gives one that runs downhill from the gas if there is one, and otherwise the lowest, preferring those without side reactions. Each saddle has a negative curvature in DFT, and was followed down on both sides. A lower path, or another reaction altogether, may exist. Any barrier between the gas and the path's start wasn't searched for in DFT. Where a path's products lie above its saddle, it was ranked mostly by their energy in the potential. The potential also searched for deeper bound states, from about 30 starts in which the ligand had already passed. In r²SCAN+rVV10, none had a rise to the products over 0.1 eV above the path's largest.", "zero_point_terms": "They are harmonic, from the vibrations of 12 atoms at and around the reacting bonds, with all the others held.", "warnings": "The optimiser's points go through the program's interface for dynamics, which can warn of a trajectory's energy whenever the search jumps to an unrelated structure. A real change of electronic state at a given structure shows against its single point, and is then listed as a doubt."}, "known_errors": ["This sort missed our check against the temperatures at which chlorosilanes begin to exchange Cl for F on fluoride powders, which tests only an order. Over 14 cases, the path's highest point over the free reagent in r²SCAN+rVV10 put 16 of 22 like pairs (73%) in the measured order, where the mark was 75% and chance gives 50%. No other reagent or sort of surface was tested. Si(CH₃)₄, which doesn't react, lay above SiCl₄ on 5 of the 5 fluorides that have both values, where the mark was 5 of 6. No single step's measured barrier was found.", "A search with twice the effort and another seed led DFT to a highest saddle or a product over 0.1 eV lower in 8 of 28 repeated cases (by up to 1.19 eV), and to another sort of outcome in 3. On bare oxides alone, it found a lower one in 4 of 7. A finer k-mesh changed 14 cases' energies by 0.003 eV on average (0.4% of their mean size), and by at most 0.01.", "Molecules and crystals passed our check of the changes between like cases, against measured or tabulated enthalpies, which include the vibrations that these energies lack. r²SCAN+rVV10's mean errors, with their shares of the enthalpies' mean size, were 0.17 eV (5%) for 19 sublimations of halides, 0.10 eV (9%) for 13 gaseous dimers and adducts, 0.31 eV (33%) for 9 gas reactions that each exchange two to four F for Cl (half of it from InF₃ alone) and 0.33 eV (35%) for 4 reactions that form gaseous acetylacetonates. In the first two groups its values mostly lie above the enthalpies. On r²SCAN+rVV10's structures the four shares were 4, 8, 50 and 52% in HSE06-D3(BJ); 11, 10, 39 and 46% in rev-vdW-DF2; 43, 42, 41 and 53% in RPBE; 4, 5, 35 and 24% in ωB97M-V.", "Energies are electronic ones, extrapolated to no smearing, with no zero-point, thermal or entropy terms and no spin–orbit coupling. They hold for this slab and coverage, and the slab's size wasn't varied for this case."], "doubts": ["Some of these results are doubtful; see the notes after them."], "reacting_bonds": {"site_and_mechanism": "Si goes to a bridging F of the same Zn atom", "bonds_to_form": ["H148–Zn131", "Si145–F139"], "bonds_to_break": ["Si145–H148"], "bonds_free_to_break_or_stay": ["F139–Zn131"]}, "outcome": "One saddle was found on the path. The step's largest rise is from the path's end to the products apart.", "values": [{"quantity": "barrier", "definition": "The energy of the saddle less that of the path's start.", "eV": {"r²SCAN+rVV10": 0.64, "HSE06-D3(BJ)": 0.65, "rev-vdW-DF2": 0.66, "RPBE": 0.8, "ωB97M-V": 0.72}, "agreement": "The slab's 4 methods with dispersion span 0.08 eV, or 12% of r²SCAN+rVV10's value.", "zero_point_term_to_add_eV": {"r²SCAN+rVV10": 0.01}}, {"quantity": "saddle's energy from the gas", "definition": "The energy of the saddle less that of the reactants apart. It's negative where the saddle lies below the gas's level.", "eV": {"r²SCAN+rVV10": 0.28, "HSE06-D3(BJ)": 0.31, "rev-vdW-DF2": 0.43, "RPBE": 1.12, "ωB97M-V": 0.4}, "agreement": "The slab's 4 methods with dispersion agree on the sign, and span 0.15 eV, or 54% of r²SCAN+rVV10's value. RPBE, without dispersion, has the same sign as r²SCAN+rVV10.", "zero_point_term_to_add_eV": {"r²SCAN+rVV10": 0.06}}, {"quantity": "reverse barrier", "definition": "The energy of the saddle less that of the path's end.", "eV": {"r²SCAN+rVV10": 0.81, "HSE06-D3(BJ)": 0.71, "rev-vdW-DF2": 0.76, "RPBE": 0.59, "ωB97M-V": 0.88}, "agreement": "The slab's 4 methods with dispersion span 0.17 eV, or 21% of r²SCAN+rVV10's value.", "zero_point_term_to_add_eV": {"r²SCAN+rVV10": -0.03}}, {"quantity": "largest rise", "definition": "Each method's own largest rise from one state to a later one, between the reactants and the products, among the states that it calculated. In r²SCAN+rVV10 it's from the path's end to the products apart.", "eV": {"r²SCAN+rVV10": 0.75, "HSE06-D3(BJ)": 0.65, "rev-vdW-DF2": 0.66, "RPBE": 1.12, "ωB97M-V": 0.72}, "agreement": "The slab's 4 methods with dispersion span 0.10 eV, or 13% of r²SCAN+rVV10's value.", "zero_point_term_to_add_eV": {"r²SCAN+rVV10": -0.07}}, {"quantity": "adsorption energy", "definition": "The energy of the path's start less that of the reactants apart. It's negative where the gas binds, before it reacts. Only places near the reacting sites were searched.", "eV": {"r²SCAN+rVV10": -0.36, "HSE06-D3(BJ)": -0.34, "rev-vdW-DF2": -0.23, "RPBE": 0.32, "ωB97M-V": -0.32}, "agreement": "The slab's 4 methods with dispersion agree on the sign, and span 0.13 eV, or 36% of r²SCAN+rVV10's value. RPBE, without dispersion, has the opposite sign to r²SCAN+rVV10.", "zero_point_term_to_add_eV": {"r²SCAN+rVV10": 0.05}}, {"quantity": "reaction energy", "definition": "The energy of the products apart less that of the reactants apart. It's negative where the step releases energy. The surface after was relaxed from this path's end, and may not be in its lowest form.", "eV": {"r²SCAN+rVV10": 0.22, "HSE06-D3(BJ)": 0.24, "rev-vdW-DF2": 0.16, "RPBE": 0.25, "ωB97M-V": 0.24}, "agreement": "The slab's 4 methods with dispersion agree on the sign, and span 0.08 eV, or 36% of r²SCAN+rVV10's value. RPBE, without dispersion, has the same sign as r²SCAN+rVV10.", "zero_point_term_to_add_eV": {"r²SCAN+rVV10": 0.03}}, {"quantity": "reaction energy before anything leaves", "definition": "The energy of the path's end less that of the reactants apart.", "eV": {"r²SCAN+rVV10": -0.53, "HSE06-D3(BJ)": -0.4, "rev-vdW-DF2": -0.34, "RPBE": 0.53, "ωB97M-V": -0.48}, "agreement": "The slab's 4 methods with dispersion agree on the sign, and span 0.19 eV, or 36% of r²SCAN+rVV10's value. RPBE, without dispersion, has the opposite sign to r²SCAN+rVV10.", "zero_point_term_to_add_eV": {"r²SCAN+rVV10": 0.09}}, {"quantity": "desorption energy of what leaves", "definition": "The energy of the products apart less that of the path's end. It includes the surface's relaxation afterwards, and no barrier to it was searched for.", "eV": {"r²SCAN+rVV10": 0.75, "HSE06-D3(BJ)": 0.64, "rev-vdW-DF2": 0.49, "RPBE": -0.27, "ωB97M-V": 0.71}, "agreement": "The slab's 4 methods with dispersion agree on the sign, and span 0.26 eV, or 35% of r²SCAN+rVV10's value. RPBE, without dispersion, has the opposite sign to r²SCAN+rVV10.", "zero_point_term_to_add_eV": {"r²SCAN+rVV10": -0.07}}, {"quantity": "reaction energy once the surface has settled", "definition": "The same equation's energy, with the surface after in the lowest form that a separate search found for the ligand on that atom. It was relaxed by DFT, at a cutoff of 570 eV throughout, and no path to it was calculated. This record's doubts don't cover that form. In that form the metal atom has moved by 4.3 Å, and the value includes that. In that form, 1 of the surface's own O has changed site. That state's energy includes this, on which the methods can differ much.", "eV": {"r²SCAN+rVV10": -0.31, "rev-vdW-DF2": -0.33, "RPBE": -0.48, "HSE06-D3(BJ)": -0.31, "ωB97M-V": -0.27}, "agreement": "The slab's 4 methods with dispersion agree on the sign, and span 0.06 eV, or 19% of r²SCAN+rVV10's value. RPBE, without dispersion, has the same sign as r²SCAN+rVV10."}], "rate_constants": {"about": "log₁₀ of rates in s⁻¹ over one saddle at one site, by harmonic transition-state theory. Each takes its method's energies, and r²SCAN+rVV10's quantum vibrations of the atoms that the zero-point terms cover, with those under 50 cm⁻¹ raised to that. The spread is that of the methods with dispersion. It isn't the whole error, since tunnelling, other paths, anharmonic motion and the other atoms' entropy are left out. None is given where a barrier is too low for the theory, or from a molecule that the method binds by under 3kT. They haven't been checked against measurements, and aren't rates of growth or etching.", "tables": [{"of": "From the gas over the saddle. It's for a free site and an ideal gas at 1 Torr, and holds while adsorbed molecules mostly desorb again. None is given where they would mostly fill the site.", "rates": [{"celsius": 150, "log10_per_second": {"r²SCAN+rVV10": -1.7, "HSE06-D3(BJ)": -2.1, "rev-vdW-DF2": -3.5, "RPBE": -11.7, "ωB97M-V": -3.1}, "spread_in_decades": 1.8}, {"celsius": 250, "log10_per_second": {"r²SCAN+rVV10": -0.9, "HSE06-D3(BJ)": -1.2, "rev-vdW-DF2": -2.3, "RPBE": -9.0, "ωB97M-V": -2.1}, "spread_in_decades": 1.4}, {"celsius": 350, "log10_per_second": {"r²SCAN+rVV10": -0.3, "HSE06-D3(BJ)": -0.6, "rev-vdW-DF2": -1.5, "RPBE": -7.1, "ωB97M-V": -1.3}, "spread_in_decades": 1.2}]}, {"of": "From the path's start over the saddle. The molecule can desorb instead, so this doesn't rank gases by how readily they react. Another stretch of the step rises by more than this barrier, so the whole step can be slower.", "rates": [{"celsius": 150, "log10_per_second": {"r²SCAN+rVV10": 4.1, "HSE06-D3(BJ)": 4.1, "rev-vdW-DF2": 3.9, "RPBE": null, "ωB97M-V": 3.2}, "spread_in_decades": 0.9}, {"celsius": 250, "log10_per_second": {"r²SCAN+rVV10": 5.6, "HSE06-D3(BJ)": 5.5, "rev-vdW-DF2": 5.4, "RPBE": null, "ωB97M-V": 4.8}, "spread_in_decades": 0.8}, {"celsius": 350, "log10_per_second": {"r²SCAN+rVV10": 6.5, "HSE06-D3(BJ)": 6.5, "rev-vdW-DF2": 6.4, "RPBE": null, "ωB97M-V": 5.9}, "spread_in_decades": 0.6}]}, {"of": "Backwards from the path's end over the saddle. The molecule can desorb instead, so this doesn't rank gases by how readily they react.", "rates": [{"celsius": 150, "log10_per_second": {"r²SCAN+rVV10": 3.2, "HSE06-D3(BJ)": 4.4, "rev-vdW-DF2": 3.8, "RPBE": null, "ωB97M-V": 2.4}, "spread_in_decades": 2.0}, {"celsius": 250, "log10_per_second": {"r²SCAN+rVV10": 5.0, "HSE06-D3(BJ)": 6.0, "rev-vdW-DF2": 5.5, "RPBE": null, "ωB97M-V": 4.4}, "spread_in_decades": 1.6}, {"celsius": 350, "log10_per_second": {"r²SCAN+rVV10": 6.2, "HSE06-D3(BJ)": 7.1, "rev-vdW-DF2": 6.6, "RPBE": null, "ωB97M-V": 5.7}, "spread_in_decades": 1.4}]}]}, "states": {"about": "All of these are r²SCAN+rVV10's, unless a key names another method. An atom's number is its place in the cell, and a bonded neighbour is any atom within about 1.3 times the sum of the covalent radii, which at a saddle can be a mere contact. Energies count from the surface before the step, with any arriving gas far away. An imaginary wavenumber is from DFT's curvature along a direction that the optimiser's model gave, so its size is a lower limit. Stiff vibrations are the harmonic ones above 1300 cm⁻¹, of the atoms around the reacting bonds alone. A slab's gap and edges are those of the whole thin slab at its k-points, surface states and underside included, so they aren't the material's own. Where a molecule has no bound empty level, its LUMO is a state of its box. The dipole is the whole cell's, and is positive where its positive end is on top.", "in_order": [{"state": "the surface before the step", "is": "a minimum", "lengths_Å": {"F139–Zn131": 1.92}, "bonded_neighbours_Å": {"Zn131": "F139 1.92, F144 1.94, F122 2.08, F107 2.23, O117 2.01", "F139": "Zn131 1.92, Zn136 1.95"}, "bader_charges_e": {"Zn131": 1.46, "F139": -0.74}, "gap_eV": {"r²SCAN+rVV10": 1.79, "HSE06-D3(BJ)": 3.08}, "band_edges_from_the_vacuum_eV": {"r²SCAN+rVV10": {"highest_filled": -7.93, "lowest_empty": -6.14}, "HSE06-D3(BJ)": {"highest_filled": -8.88, "lowest_empty": -5.81}}, "dipole_e_Å": -0.04}, {"state": "the arriving gas", "is": "a molecule of SiH₄", "lengths_Å": {"Si145–H148": 1.48}, "stiff_vibrations_per_cm": [2239, 2243, 2244, 2244], "bonded_neighbours_Å": {"Si145": "H149 1.48, H148 1.48, H146 1.48, H147 1.48", "H148": "Si145 1.48"}, "bader_charges_e": {"Si145": 2.77, "H148": -0.69}, "homo_lumo_gap_eV": {"r²SCAN+rVV10": 8.81, "HSE06-D3(BJ)": 9.0}}, {"state": "the path's start", "is": "a minimum", "energy_eV": -0.36, "lengths_Å": {"H148–Zn131": 2.08, "Si145–F139": 3.36, "Si145–H148": 1.51, "F139–Zn131": 1.93}, "stiff_vibrations_per_cm": [2100, 2248, 2269, 2280], "bonded_neighbours_Å": {"Zn131": "F139 1.93, F144 1.96, F122 2.11, F107 2.28, O117 2.03", "F139": "Zn131 1.93, Zn136 1.94", "Si145": "H149 1.47, H146 1.48, H147 1.48, H148 1.51", "H148": "Si145 1.51"}, "bader_charges_e": {"Zn131": 1.44, "F139": -0.75, "Si145": 2.77, "H148": -0.69, "sum over the atoms from the gas": 0.07}, "gap_eV": {"r²SCAN+rVV10": 1.81, "HSE06-D3(BJ)": 3.09}, "dipole_e_Å": 0.16}, {"state": "the saddle", "is": "a saddle", "energy_eV": 0.28, "lengths_Å": {"H148–Zn131": 1.66, "Si145–F139": 1.84, "Si145–H148": 1.71, "F139–Zn131": 2.5}, "angles_deg": {"Si145–H148–Zn131": 128, "F139–Zn131–H148": 59, "H148–Si145–F139": 76, "Zn131–F139–Si145": 87}, "imaginary_wavenumber_per_cm": 117, "stiff_vibrations_per_cm": [1637, 2125, 2186, 2276], "bonded_neighbours_Å": {"Zn131": "H148 1.66, F144 1.94, F122 2.11, F107 2.30, O117 2.01", "F139": "Si145 1.84, Zn136 1.96", "Si145": "H149 1.47, H147 1.49, H146 1.50, H148 1.71, F139 1.84", "H148": "Zn131 1.66, Si145 1.71"}, "bader_charges_e": {"Zn131": 1.32, "F139": -0.85, "Si145": 2.87, "H148": -0.55}, "gap_eV": {"r²SCAN+rVV10": 1.7, "HSE06-D3(BJ)": 2.63}, "dipole_e_Å": -0.01}, {"state": "the path's end", "is": "a minimum", "energy_eV": -0.53, "lengths_Å": {"H148–Zn131": 1.56, "Si145–F139": 1.65, "Si145–H148": 3.73, "F139–Zn131": 3.56}, "stiff_vibrations_per_cm": [1770, 2270, 2287, 2293], "bonded_neighbours_Å": {"Zn131": "H148 1.56, F144 1.91, F122 2.11, O117 1.98", "F139": "Si145 1.65, Zn136 2.09", "Si145": "H147 1.47, H149 1.47, H146 1.47, F139 1.65", "H148": "Zn131 1.56, Zn112 1.83"}, "bader_charges_e": {"Zn131": 1.18, "F139": -0.87, "Si145": 2.94, "H148": -0.35}, "gap_eV": {"r²SCAN+rVV10": 1.86, "HSE06-D3(BJ)": 3.14}, "dipole_e_Å": 0.34, "other_bonds_since_the_reactants": "F107–Zn136 and Zn112–H148 formed, and F107–Zn131 parted"}, {"state": "the surface after the step", "is": "a minimum", "lengths_Å": {"H148–Zn131": 1.57}, "stiff_vibrations_per_cm": [1683], "bonded_neighbours_Å": {"Zn131": "H148 1.57, F144 1.91, F122 2.16, O117 1.98", "H148": "Zn131 1.57"}, "bader_charges_e": {"Zn131": 1.17, "H148": -0.37}, "gap_eV": {"r²SCAN+rVV10": 1.84, "HSE06-D3(BJ)": 3.11}, "band_edges_from_the_vacuum_eV": {"r²SCAN+rVV10": {"highest_filled": -7.82, "lowest_empty": -5.99}, "HSE06-D3(BJ)": {"highest_filled": -8.75, "lowest_empty": -5.64}}, "dipole_e_Å": 0.06, "other_bonds_since_the_reactants": "F107–Zn136 formed, and F107–Zn131 parted"}, {"state": "the leaving gas", "is": "a molecule of SiH₃F", "lengths_Å": {"Si145–F139": 1.6}, "stiff_vibrations_per_cm": [2247, 2253, 2253], "bonded_neighbours_Å": {"F139": "Si145 1.60", "Si145": "H147 1.48, H149 1.48, H146 1.48, F139 1.60"}, "bader_charges_e": {"F139": -0.87, "Si145": 2.96}, "homo_lumo_gap_eV": {"r²SCAN+rVV10": 8.01, "HSE06-D3(BJ)": 8.6}}]}, "structures": {"about": "Positions in Å of the reacting groups and the atoms that hold them, with the vacuum along +z. The minima and saddles are r²SCAN+rVV10's. The slab is periodic in its plane, so two bonded atoms may be printed a cell apart.", "the path's start": "F107 -1.10 4.80 15.86; Zn112 -2.99 5.42 16.08; O117 0.62 7.14 16.31; F122 1.86 4.49 16.88; Zn131 0.19 5.60 17.56; Zn136 -1.41 2.39 17.66; F139 -0.82 4.13 18.29; F144 1.27 6.60 18.86; Si145 -1.49 6.93 20.02; H146 -0.93 8.26 20.31; H147 -2.95 6.88 20.22; H148 -1.28 6.68 18.55; H149 -0.81 5.86 20.77", "the saddle": "F107 -1.08 4.61 15.94; Zn112 -2.91 5.45 16.11; O117 0.63 7.22 16.26; F122 1.74 4.55 16.87; Zn131 0.14 5.75 17.53; Zn136 -1.46 2.15 17.66; F139 -1.02 3.81 18.61; F144 1.27 6.62 18.84; Si145 -2.04 5.05 19.50; H146 -3.04 6.16 19.40; H147 -2.94 3.91 19.84; H148 -1.37 5.92 18.19; H149 -1.08 5.39 20.56", "the path's end": "F107 -1.31 3.88 15.90; Zn112 -2.69 5.43 16.34; O117 0.65 7.35 16.19; F122 1.68 4.63 16.82; Zn131 0.11 5.91 17.44; Zn136 -1.50 2.24 17.41; F139 -2.17 3.59 18.86; F144 1.14 6.78 18.79; Si145 -3.55 3.37 19.75; H146 -4.08 4.73 19.96; H147 -4.47 2.51 19.00; H148 -1.39 5.53 17.62; H149 -3.11 2.75 21.02"}, "notes_on_the_results": {"doubts": ["This path leaves the surface 0.53 eV above its lowest form, so its reaction energy, and any rise to its products, overstate what the exchange has to cost once the metal atom can move."]}, "run_times": ["search for a molecule's low forms with the learned potential OrbMol-v2, 2 runs (5 atoms): 13 to 14 s each on 8 vCPUs (AMD EPYC).", "search for the step's paths with the learned potential PET-MAD and D3(BJ) (149 atoms): 4,528 s on 16 vCPUs (AMD EPYC).", "r²SCAN+rVV10 relaxation, with the learned potential PET-MAD choosing the steps, 12 runs (144 to 149 atoms): 44 to 147 s each on 16 vCPUs (AMD EPYC, AMD EPYC 9755, Intel Xeon).", "r²SCAN+rVV10 single point, with a search for lower electronic states, 15 runs (144 to 149 atoms): 68 to 193 s each on 16 vCPUs (AMD EPYC, AMD EPYC 9755, Intel Xeon).", "r²SCAN+rVV10 relaxation of a molecule in the DFT code, with the learned potential PET-MAD choosing the steps, 3 runs (5 atoms): 13 to 34 s each on 8 vCPUs (AMD EPYC, Intel Xeon).", "r²SCAN+rVV10 single point of a molecule in the DFT code, with a search for lower electronic states, 5 runs (5 atoms): 19 to 86 s each on 8 vCPUs (AMD EPYC, AMD EPYC 9755, Intel Xeon).", "r²SCAN+rVV10 search for saddles and their ends in the DFT code, with the learned potential PET-MAD choosing the steps (149 atoms): 1,263 s on 16 vCPUs (Intel Xeon).", "rev-vdW-DF2 single point of a molecule in the DFT code, with a search for lower electronic states, 4 runs (5 atoms): 16 to 39 s each on 8 vCPUs (AMD EPYC).", "RPBE single point of a molecule in the DFT code, with a search for lower electronic states, 4 runs (5 atoms): 11 to 17 s each on 8 vCPUs (AMD EPYC, Intel Xeon).", "HSE06-D3(BJ) single point of a molecule in the DFT code, with a search for lower electronic states, 4 runs (5 atoms): 16 to 42 s each on 8 vCPUs (AMD EPYC, Intel Xeon).", "ωB97M-V single point of a molecule in the DFT code, with a search for lower electronic states, 4 runs (5 atoms): 46 to 215 s each on 8 vCPUs (AMD EPYC, Intel Xeon).", "rev-vdW-DF2 single point, with a search for lower electronic states, 3 runs (144 atoms): 48 to 150 s each on 16 vCPUs (AMD EPYC, AMD EPYC 9755).", "RPBE single point, with a search for lower electronic states, 3 runs (144 atoms): 33 to 103 s each on 16 vCPUs (AMD EPYC, AMD EPYC 9755).", "HSE06-D3(BJ) single point, with a search for lower electronic states, 2 runs (144 atoms): 16 to 18 s each on one H100.", "ωB97M-V single point, with a search for lower electronic states, 2 runs (144 atoms): 29 to 35 s each on one H100.", "rev-vdW-DF2 single points on 4 structures in the DFT code, with a search for lower electronic states (149 atoms): 467 s on 16 vCPUs (Intel Xeon).", "RPBE single points on 4 structures in the DFT code, with a search for lower electronic states (149 atoms): 249 s on 16 vCPUs (Intel Xeon).", "HSE06-D3(BJ) single points on 4 structures in the DFT code, with a search for lower electronic states (149 atoms): 70 s on one H100.", "ωB97M-V single points on 4 structures in the DFT code, with a search for lower electronic states (149 atoms): 124 s on one H100.", "r²SCAN+rVV10 force constants by finite differences in the DFT code, 5 runs (144 to 149 atoms): 787 to 1,583 s each on 16 vCPUs (Intel Xeon, Intel Xeon 6975P-C).", "r²SCAN+rVV10 force constants by finite differences in the DFT code, 2 runs (5 atoms): 64 to 81 s each on 8 vCPUs (AMD EPYC).", "search for bound states with the learned potential PET-MAD and D3(BJ) (149 atoms): 433 s on 16 vCPUs (AMD EPYC).", "search for low forms with the learned potential PET-MAD and D3(BJ), 4 runs (141 to 144 atoms): 908 to 4,819 s each on 16 vCPUs (AMD EPYC, Intel Xeon).", "search for low forms with the learned potential PET-MAD and D3(BJ) (144 atoms): 1,918 s on 32 vCPUs (AMD EPYC).", "HSE06-D3(BJ) single point, with a search for lower electronic states (144 atoms): 15 s on one H200.", "ωB97M-V single point, with a search for lower electronic states (144 atoms): 29 s on one H200.", "r²SCAN+rVV10 relaxation of a molecule in the DFT code, with the learned potential OrbMol-v2 choosing the steps, 2 runs (5 atoms): 27 to 37 s each on 16 vCPUs (AMD EPYC)."]}